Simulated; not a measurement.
{"formula": "Nb2O5", "space_group": "C2/m", "property": "point defect", "of": {"defect": "F on O's site", "site": ["O", "4i", 0.1487, 0, 0.512]}, "method": {"name": "HSE06 supercell at one k-point, with the atoms relaxed from where r²SCAN left them after a search in PBEsol, and corrected for its size, with r²SCAN's changes of energy in a larger supercell of 140 atoms", "program": "VASP 6.6.1, with our DFT code for the band gap and the permittivities, and pydefect 0.10.1 for the correction", "known_error": "Twenty donors' levels were 0.13 eV from measured ones on average, but the eight deeper than 0.1 eV were 0.3 off and the worst 1.2; those tests had no larger supercell and no relaxation in the hybrid."}, "notes": ["Only the nearest neighbours are listed, so longer bonds may be left out. An element's sites are numbered in the order in which the structure lists them.", "In such a compound of Nb, HSE06's gap may be too wide as well as too narrow, and the levels' depths err with it.", "The remaining notes are on the crystal's structure and ground state.", "The gap in r²SCAN is typically 20 to 30% too narrow, by our tests."], "caution": "Some of these results are doubtful; see the notes after them.", "structure": {"cell": {"a": 12.895, "b": 3.824, "c": 3.983, "beta": 90.7}, "sites": [["Nb", "4i", 0.1463, 0, 0.0664], ["O", "2a", 0, 0, 0], ["O", "4i", 0.1487, 0, 0.512], ["O", "4i", 0.3152, 0, 0.996]], "relaxed_in": "r²SCAN", "starting_structure": "a calculated one from the Materials Project"}, "values": {"host_band_gap_eV": 3.81, "stable_charges": [1, 0], "further_charges_may_be_stable": true, "transition_levels": [{"charges": "+1/0", "above_valence_band_eV": 3.32, "below_conduction_band_eV": 0.49}], "capture_of_a_carrier": {"charge_before": 0, "captures": "hole", "zero_phonon_line_eV": 3.32, "relaxation_energy_eV": 0.43, "mean_phonon_energy_meV": 92, "huang_rhys_factor": 4.6, "classical_barrier_to_nonradiative_capture_eV": 4.92, "emission_peak_if_radiative_eV": 2.89, "emission_width_at_300_K_eV": 0.48}}, "ground_state": {"method": "r²SCAN", "program": "our DFT code", "energy_above_hull_meV_per_atom": 8, "magnetic_order": "none"}, "notes_on_the_results": {"notes": ["Charges from +1 to −1 were calculated, in a supercell of 63 atoms whose images lie 9.5 Å apart. There, at one mean-value k-point, away from Γ, VASP relaxed 23 defect structures with PBEsol, and then, with r²SCAN, the best at each charge that the defect held. A relaxation stops, often at its first step in the second functional, once it is predicted to gain under 4 meV more in the first or 8 meV in the second, and that gain is counted. One that runs out of steps may have up to 50 meV left. The size correction (after Kumagai and Oba) uses a static permittivity of 12 to 27 by axis. Each of three sites of O had its own search through the charges. The numbers here are for the site O2, on which the defect costs least in r²SCAN, to within 0.05 eV, at a charge of 0.", "VASP then relaxed the perfect cell and two of the defect's structures in HSE06, on the same lattice. The perfect cell's atoms moved by up to 0.03 Å, which gained 0.10 eV, and the defect's structures were given the same moves beforehand. The valence-band top is the perfect cell's highest level, moved by r²SCAN's step from its k-point to the true top. The gap of 3.81 eV is HSE06's by our DFT code on r²SCAN's structure, plus the 0.09 eV by which relaxing widened it at the cell's k-point.", "With r²SCAN, VASP also relaxed the states that are stable or nearly so in a larger supercell, of 140 atoms whose images lie 12.9 Å apart, and corrected them likewise. That changed their energies by +0.04 eV at +1 and −0.15 eV at 0. HSE06 wasn't run in that cell, and its energies at those charges are given the same changes. A still larger cell might move a level by up to as much again, either way.", "As the Fermi level rises through the gap, the defect's charge goes from +1 to 0. (+1/0) lies 3.32 eV above the valence-band top and 0.49 eV below the conduction-band bottom. No negative state was found to be stable in the gap (but no starting structure put a second electron into the first one's distortion).", "Counting from the valence-band top, the study from r²SCAN's energies, in HSE06's gap of 3.72 eV on r²SCAN's structure, has (+1/0) at 3.49 eV. That study's energy at a charge of 0 isn't plain r²SCAN's, whose self-interaction tends to spread a carrier. The trapped electron's energy is taken from its orbital, as calculated in the same structure without that carrier. Not all of that study's levels are settled.", "At a charge of +1, it has 2 Nb at 2.04 to 2.24 Å, where O had 2 Nb at 1.76 to 2.22 Å. At a charge of 0, with one unpaired electron and 59% of the atoms' spin on two Nb, it has 2 Nb at 2.10 to 2.20 Å, where O had 2 Nb at 1.76 to 2.22 Å.", "The defect's own relaxation in HSE06 gained 0.03 eV at +1 and 0.35 eV at 0.", "At a charge of 0 the defect can capture a hole from the valence-band top, which frees 3.32 eV. The atoms then move, by 1.2 amu^½ Å in mass-weighted distance, and give 0.43 eV to phonons, so the emission peaks at 2.89 eV. Of that relaxation, 0.21 eV is the correction for the cell's size, mostly for the ions' polarisation beyond it. The motion and its forces are only those within the cell. By the forces that set off that motion, the phonons' mean energy is 92 meV, and so the Huang–Rhys factor is 4.6. That makes the band 0.47 eV wide at half its height in the cold, and 0.48 eV at 300 K. The two states' parabolas cross 4.9 eV up, which is the classical barrier to capture without light. Any error in HSE06's gap passes into these energies. Stiff modes rule the phonons' mean energy, so the Huang–Rhys factor is a lower bound. In our one test, HSE06 put the emission of C in GaN 0.6 eV too low.", "At a charge of −1 the extra electrons spread widely from each of the search's usual starting structures that settled in PBEsol, whose conduction band lies too low. So four distorted starting structures were relaxed again at a k-point where that band lies 0.13 eV higher. None gave a settled structure with those electrons localised in the gap. A DX centre isn't ruled out.", "The levels on the other sites are only for information, and are from r²SCAN's energies in the first supercell, counted from HSE06's valence-band top. On O1 it costs 0.86 eV more in mid-gap, and has (+1/0) at 3.37 eV. On O3 it costs 0.98 eV more in mid-gap, and has (+1/0) at 3.51 eV.", "The remaining notes are on the crystal's structure and ground state.", "The crystal lies 8 meV per atom above another structure of this formula, a measured one (COD 1528678) in space group C2/c."]}, "run_times": {"this_property": ["Our DFT code, r²SCAN single point (7 atoms, 100 k-points): 2 s on 4 vCPUs (AMD EPYC 9R45).", "Our DFT code, HSE06 single point with band energies (7 atoms, 100 k-points, bands at 3 k-points): 19 s on 16 vCPUs (AMD EPYC).", "Our DFT code, r²SCAN single point with band energies (7 atoms, 192 k-points, bands at 4 k-points): 5 s on 4 vCPUs (Intel Xeon Platinum 8488C).", "Our DFT code, r²SCAN DFPT Γ-point phonons, permittivity and Born charges with their ground state (7 atoms, 100 k-points, further k-points of its own for the field's response): 43 s on 4 vCPUs (Intel Xeon 6975P-C).", "pydefect, finite-size charge corrections, 39 runs: 2 to 4 s each on 4 vCPUs, summing to 86 s.", "Its runs, timed or not, include those on the perfect crystal, and the semilocal search for the defect's structures."]}}